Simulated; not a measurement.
{"formula": "Pd2Al3", "space_group": "P-3m1", "property": "core-level binding energy in X-ray photoemission", "of": {"line": "Pd 3d5/2"}, "method": {"name": "HSE06 without the valence electrons' spin–orbit coupling, with a core electron lifted to the Fermi level on one atom in a supercell of 40 atoms, and the valence electrons relaxed (ΔSCF)", "program": "dft", "known_error": "In our tests without moments, this calculation in HSE06 put 15 measured lines of elements past Ti too low by 0.4 to 2.8 eV, so only differences between one element's crystals should be set against measurements."}, "notes": ["The energies are the calculation's own, with no measured line to set their scale. In the supercell, the DFT code's search for a lower state of the electrons was off. Satellites, vibrations and surfaces are left out."], "structure": {"cell": {"a": 4.219, "c": 5.158}, "sites": [["Pd", "2d", "1/3", "2/3", 0.1572], ["Al", "1a", 0, 0, 0], ["Al", "2d", "1/3", "2/3", 0.6458]], "relaxed_in": "r²SCAN", "starting_structure": "a calculated one from the Materials Project"}, "values": {"binding_energy_from_the_fermi_level_eV": 335.25, "counted_from": "the Fermi level"}, "ground_state": {"method": "r²SCAN", "program": "dft", "energy_above_hull_meV_per_atom": 0, "magnetic_order": "none"}, "notes_on_the_results": {"notes": ["The same calculation in plain r²SCAN gives 337.59 eV. Part of that difference is the core's own, and alike in all of the element's crystals.", "The energies include +0.07 eV, by which a finer search of the k-points moves their zero in the ground state's own functional."]}, "run_times": {"this_property": ["HSE06 single point (5 atoms, 288 k-points): 21 s on 16 vCPUs (AMD EPYC).", "HSE06 ΔSCF core-level binding energy from a ground state and a spin-polarised core-hole run (40 atoms, 36 k-points): 21 min on 16 vCPUs (AMD EPYC).", "r²SCAN single point (5 atoms, 288 k-points): 5 s on 4 vCPUs (AMD EPYC).", "r²SCAN ΔSCF core-level binding energy from a ground state and a spin-polarised core-hole run (40 atoms, 36 k-points): 55 s on 16 vCPUs (AMD EPYC).", "Together these used 6.0 vCPU-hours."]}}